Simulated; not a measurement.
{"material": "VRh₃ on InP(001)", "family": "metallic compounds on III–V and II–VI semiconductors", "design": {"semiconductor": "InP", "face": "(001)", "contact": "VRh3"}, "name": "VRh₃ on InP(001)", "semiconductor": "InP", "semiconductor_face": "(001)", "contact": "VRh3", "contact_structure": "relaxed from COD 1523066", "contact_space_group": "Pm-3m", "spin": "none, so any magnetic order is left out", "terminating_element": null, "segregated_element": null, "method": "Periodic cells of alternating semiconductor and contact, each with two interfaces and its own orientation of the contact, which takes the strain. The learned potential PET-MAD chose each cell's endings and arrangement. Our DFT code then relaxed all but the semiconductor's middle in r²SCAN (PAW, 480 eV). A barrier joins r²SCAN's Fermi level to the bulk's HSE06 band edges through the electrostatic potential in that middle, with spin–orbit coupling in the valence edge. It and the interface energy are means of the cell's two interfaces. The interface energy is against the bulk semiconductor and the strained contact, whose strain energy is the learned potential's, at the chemical potentials given, which are in the middle of any range that is left free, and against the pure element for any added atoms. That with no reservoir has each cell at the potentials that favour it least, of those that the two crystals allow. A relaxation has settled once its forces are under 0.12 eV/Å and the next step promises under 0.03 eV, or once they are under 0.35 eV/Å and two steps have gained under 0.03 eV.", "check_against_measurements": {"summary": "This method failed its comparison with measurements on such contacts. Against 47 published barriers of cleanly laid contacts on III–V crystals, nearly all pure metals and two on an antimony-covered face, it was 0.30 eV off (root mean square), and 0.19 eV too low on average. The difference between two contacts on one crystal was 0.22 eV off, which is worse than the 0.17 eV of predicting none, though the difference between two semiconductors under one metal did beat that. These compounds, the ordered alloys and interface energies are unchecked. So these values are this method's, and aren't known to be a real contact's.", "properties": {}}, "notes": ["every interface is clean and at 0 K; the search lets the outer 3 to 4 Å of each crystal mix, which for a reactive metal can take up most or all of the contact, as that may be only 11 Å thick", "the search is short and can miss the lowest arrangement, and the barriers have no image lowering or band bending", "the k-mesh is shifted to leave out the zone's centre, so states at a band's very edge aren't sampled; a negative barrier means that the Fermi level lies in the band, and its size is rough", "VASP supplied the band edges' small steps from the k-mesh to the true extrema, and the spin–orbit shift"], "caution": "Some of these results are doubtful; see the notes after them.", "electron_barrier_eV": 0.49, "hole_barrier_eV": 0.84, "hse06_band_gap_eV": 1.34, "interface_energy_J_per_m2": 0.02, "interface_energy_with_no_reservoir_J_per_m2": 0.41, "values_are": "means over the cells", "cells_without_a_result": 0, "barrier_standard_error_eV": 0.14, "barrier_standard_error_is": "from the 0.14 eV by which such a contact's cells usually scatter", "chemical_potentials_against_the_elements_eV": {"In": -0.38, "P": -0.38, "V": -0.83, "Rh": -0.28}, "cells": [{"contact_face": "(100)", "contact_strains_percent": [-1.1, -1.1], "area_angstrom2": 69.7, "formula": "In32P36Rh52V15", "electron_barrier_eV": 0.49, "hole_barrier_eV": 0.84, "interface_energy_J_per_m2": 0.02, "rough_electron_barriers_at_the_semiconductors_upper_and_lower_faces_from_the_field_in_its_middle_eV": [0.37, 0.62], "k_mesh": [4, 4, 1], "largest_force_eV_per_angstrom": 0.098, "relaxation_settled": true, "thickest_mixed_layer_angstrom": 2.3, "contact_atoms": 67, "contact_atoms_over_3.6_angstrom_from_the_semiconductors": 27, "structure_from_the_learned_potential": {"lattice_angstrom": [[8.349, 0.0, 0.0], [0.0, 8.349, 0.0], [3.457, 3.41, 37.133]], "species": ["V", "V", "V", "V", "Rh", "Rh", "Rh", "Rh", "Rh", "V", "P", "P", "Rh", "Rh", "Rh", "Rh", "Rh", "Rh", "Rh", "Rh", "P", "P", "In", "In", "In", "In", "P", "P", "P", "P", "In", "In", "In", "In", "P", "P", "P", "P", "In", "In", "In", "In", "P", "P", "P", "P", "In", "In", "In", "In", "P", "P", "P", "P", "In", "In", "In", "In", "P", "P", "P", "P", "In", "In", "In", "In", "P", "P", "P", "P", "In", "In", "In", "In", "P", "P", "P", "P", "In", "In", "In", "In", "Rh", "P", "P", "Rh", "Rh", "Rh", "Rh", "Rh", "Rh", "Rh", "Rh", "P", "P", "Rh", "V", "Rh", "Rh", "Rh", "Rh", "V", "V", "V", "V", "Rh", "Rh", "Rh", "Rh", "Rh", "Rh", "Rh", "Rh", "Rh", "Rh", "V", "V", "V", "V", "V", "Rh", "Rh", "Rh", "Rh", "Rh", "Rh", "Rh", "Rh", "Rh", "Rh", "Rh", "Rh", "Rh", "Rh", "Rh"], "cartesian_positions_angstrom": [[6.354, 0.614, -14.891], [7.875, 5.65, -14.853], [1.338, 2.129, -14.827], [2.833, 7.138, -14.766], [3.812, 1.343, -14.753], [2.122, 4.71, -14.74], [5.359, 6.449, -14.736], [7.249, 3.07, -14.694], [0.421, 8.137, -14.653], [4.621, 3.896, -14.677], [4.616, 8.125, -13.078], [0.466, 3.931, -13.06], [6.874, 7.585, -12.807], [0.957, 6.168, -12.806], [5.573, 1.902, -12.803], [2.615, 2.944, -12.78], [6.606, 4.851, -12.772], [2.351, 0.193, -12.76], [3.791, 5.964, -12.54], [8.35, 1.686, -12.517], [4.595, 3.857, -12.176], [0.369, 7.975, -11.518], [5.926, 6.294, -10.495], [1.906, 2.028, -10.381], [6.599, 2.081, -10.359], [2.358, 6.242, -10.319], [6.282, 4.212, -8.92], [6.23, 8.328, -8.883], [2.04, 4.138, -8.861], [2.148, 8.344, -8.802], [4.182, 4.145, -7.431], [4.212, 8.373, -7.328], [-0.028, 4.197, -7.368], [-0.007, 8.311, -7.415], [4.178, 6.235, -5.918], [4.182, 2.11, -5.882], [-0.001, 6.267, -5.887], [-0.008, 2.071, -5.927], [6.262, 2.087, -4.428], [6.262, 6.262, -4.428], [2.087, 2.087, -4.428], [2.087, 6.262, -4.428], [6.262, 4.174, -2.952], [6.262, 0.0, -2.952], [2.087, 4.174, -2.952], [2.087, 0.0, -2.952], [0.0, 8.349, -1.476], [0.0, 4.174, -1.476], [4.174, 8.349, -1.476], [4.174, 4.174, -1.476], [0.0, 2.087, 0.0], [0.0, 6.262, 0.0], [4.174, 2.087, 0.0], [4.174, 6.262, 0.0], [2.087, 6.262, 1.476], [2.087, 2.087, 1.476], [6.262, 6.262, 1.476], [6.262, 2.087, 1.476], [2.087, 0.0, 2.952], [2.087, 4.174, 2.952], [6.262, 0.0, 2.952], [6.262, 4.174, 2.952], [4.174, 4.174, 4.428], [4.174, 8.349, 4.428], [0.0, 4.174, 4.428], [0.0, 0.0, 4.428], [4.157, 6.262, 5.926], [4.225, 2.087, 5.895], [0.019, 6.257, 5.941], [-0.043, 2.089, 5.879], [6.278, 2.074, 7.437], [6.251, 6.273, 7.38], [2.08, 2.123, 7.251], [2.1, 6.264, 7.472], [6.243, 4.197, 8.87], [2.109, 0.143, 8.837], [6.313, 8.321, 8.905], [2.076, 4.055, 8.9], [4.195, 0.142, 10.374], [8.32, 4.341, 10.381], [0.102, 0.031, 10.432], [4.202, 4.004, 10.439], [2.161, 2.214, 10.836], [2.282, 6.44, 11.476], [6.398, 2.3, 12.219], [0.278, 6.042, 12.587], [4.376, 1.352, 12.724], [4.145, 6.933, 12.752], [2.67, 4.556, 12.766], [0.043, 3.262, 12.783], [1.773, 0.014, 12.78], [5.44, 4.307, 12.8], [7.357, 0.313, 12.811], [6.391, 6.488, 13.044], [2.197, 2.285, 13.088], [2.188, 6.45, 14.652], [6.408, 2.299, 14.698], [7.236, 4.9, 14.71], [3.833, 3.08, 14.742], [5.584, 8.108, 14.739], [0.615, 1.506, 14.754], [3.146, 0.517, 14.843], [8.174, 7.361, 14.836], [4.649, 5.568, 14.866], [1.335, 4.045, 14.883], [2.228, 2.298, 16.688], [7.239, 0.639, 16.65], [3.89, 7.304, 16.655], [0.563, 5.632, 16.672], [5.573, 3.957, 16.639], [3.068, 4.804, 16.66], [8.054, 3.133, 16.653], [4.746, 1.462, 16.663], [1.392, 8.134, 16.652], [6.402, 6.476, 16.673], [1.374, 3.966, 18.574], [6.412, 2.283, 18.563], [3.071, 0.624, 18.575], [8.062, 7.325, 18.573], [4.764, 5.636, 18.576], [3.907, 3.129, 18.569], [0.563, 1.451, 18.57], [5.562, 8.144, 18.569], [2.229, 6.476, 18.577], [7.236, 4.802, 18.568], [2.232, 2.291, 20.488], [7.236, 0.614, 20.461], [3.908, 7.31, 20.468], [0.562, 5.661, 20.497], [5.567, 3.966, 20.484], [3.064, 4.803, 20.47], [8.077, 3.134, 20.452], [4.733, 1.472, 20.499], [1.384, 8.137, 20.508], [6.416, 6.468, 20.48]]}, "structure_relaxed_in_r2scan": {"lattice_angstrom": [[8.349, 0.0, 0.0], [0.0, 8.349, 0.0], [3.474, 3.409, 37.189]], "species": ["V", "V", "V", "V", "Rh", "Rh", "Rh", "Rh", "Rh", "V", "P", "P", "Rh", "Rh", "Rh", "Rh", "Rh", "Rh", "Rh", "Rh", "P", "P", "In", "In", "In", "In", "P", "P", "P", "P", "In", "In", "In", "In", "P", "P", "P", "P", "In", "In", "In", "In", "P", "P", "P", "P", "In", "In", "In", "In", "P", "P", "P", "P", "In", "In", "In", "In", "P", "P", "P", "P", "In", "In", "In", "In", "P", "P", "P", "P", "In", "In", "In", "In", "P", "P", "P", "P", "In", "In", "In", "In", "Rh", "P", "P", "Rh", "Rh", "Rh", "Rh", "Rh", "Rh", "Rh", "Rh", "P", "P", "Rh", "V", "Rh", "Rh", "Rh", "Rh", "V", "V", "V", "V", "Rh", "Rh", "Rh", "Rh", "Rh", "Rh", "Rh", "Rh", "Rh", "Rh", "V", "V", "V", "V", "V", "Rh", "Rh", "Rh", "Rh", "Rh", "Rh", "Rh", "Rh", "Rh", "Rh", "Rh", "Rh", "Rh", "Rh", "Rh"], "cartesian_positions_angstrom": [[6.341, 0.61, -14.925], [7.868, 5.653, -14.899], [1.323, 2.129, -14.874], [2.833, 7.139, -14.823], [3.792, 1.349, -14.778], [2.091, 4.697, -14.776], [5.362, 6.446, -14.761], [7.216, 3.061, -14.724], [0.423, 8.149, -14.703], [4.601, 3.884, -14.736], [4.611, 8.131, -13.115], [0.435, 3.926, -13.108], [6.889, 7.571, -12.839], [0.961, 6.168, -12.819], [5.514, 1.942, -12.789], [2.628, 2.973, -12.772], [6.542, 4.833, -12.789], [2.325, 0.196, -12.784], [3.794, 5.967, -12.531], [8.323, 1.694, -12.546], [4.572, 3.887, -12.189], [0.359, 7.976, -11.523], [6.075, 6.281, -10.486], [1.911, 2.007, -10.394], [6.61, 2.082, -10.366], [2.338, 6.27, -10.321], [6.292, 4.197, -8.897], [6.241, 8.328, -8.88], [2.039, 4.137, -8.881], [2.163, 8.349, -8.787], [4.172, 4.152, -7.436], [4.222, 8.376, -7.312], [-0.013, 4.189, -7.358], [0.004, 8.315, -7.403], [4.179, 6.235, -5.913], [4.184, 2.12, -5.882], [0.001, 6.264, -5.887], [-0.007, 2.069, -5.916], [6.262, 2.087, -4.428], [6.262, 6.262, -4.428], [2.087, 2.087, -4.428], [2.087, 6.262, -4.428], [6.262, 4.174, -2.952], [6.262, 0.0, -2.952], [2.087, 4.174, -2.952], [2.087, 0.0, -2.952], [0.0, 8.349, -1.476], [0.0, 4.174, -1.476], [4.174, 8.349, -1.476], [4.174, 4.174, -1.476], [0.0, 2.087, 0.0], [0.0, 6.262, 0.0], [4.174, 2.087, 0.0], [4.174, 6.262, 0.0], [2.087, 6.262, 1.476], [2.087, 2.087, 1.476], [6.262, 6.262, 1.476], [6.262, 2.087, 1.476], [2.087, 0.0, 2.952], [2.087, 4.174, 2.952], [6.262, 0.0, 2.952], [6.262, 4.174, 2.952], [4.174, 4.174, 4.428], [4.174, 8.349, 4.428], [0.0, 4.174, 4.428], [0.0, 0.0, 4.428], [4.158, 6.263, 5.922], [4.222, 2.09, 5.887], [0.028, 6.256, 5.933], [-0.051, 2.091, 5.871], [6.272, 2.082, 7.43], [6.259, 6.284, 7.366], [2.075, 2.11, 7.23], [2.104, 6.252, 7.473], [6.241, 4.211, 8.864], [2.121, 0.128, 8.817], [6.319, 8.334, 8.904], [2.077, 4.042, 8.889], [4.198, 0.164, 10.371], [8.326, 4.333, 10.375], [0.11, 0.083, 10.422], [4.197, 4.028, 10.441], [2.152, 2.222, 10.857], [2.266, 6.438, 11.476], [6.403, 2.29, 12.18], [0.265, 6.008, 12.611], [4.429, 1.37, 12.728], [4.139, 6.97, 12.754], [2.698, 4.586, 12.791], [-0.006, 3.237, 12.775], [1.755, 0.008, 12.781], [5.472, 4.261, 12.794], [7.308, 0.32, 12.794], [6.38, 6.471, 13.078], [2.205, 2.3, 13.11], [2.183, 6.46, 14.68], [6.402, 2.294, 14.724], [7.24, 4.891, 14.727], [3.846, 3.086, 14.751], [5.577, 8.101, 14.755], [0.598, 1.499, 14.754], [3.134, 0.524, 14.868], [8.171, 7.361, 14.871], [4.646, 5.565, 14.89], [1.346, 4.036, 14.913], [2.226, 2.291, 16.68], [7.248, 0.631, 16.656], [3.892, 7.293, 16.671], [0.555, 5.641, 16.681], [5.569, 3.962, 16.644], [3.054, 4.798, 16.667], [8.062, 3.134, 16.679], [4.745, 1.45, 16.678], [1.404, 8.136, 16.666], [6.402, 6.477, 16.681], [1.376, 3.959, 18.593], [6.413, 2.285, 18.582], [3.068, 0.619, 18.599], [8.062, 7.314, 18.593], [4.754, 5.636, 18.592], [3.907, 3.129, 18.574], [0.564, 1.441, 18.59], [5.558, 8.148, 18.587], [2.225, 6.473, 18.604], [7.228, 4.798, 18.588], [2.228, 2.299, 20.507], [7.226, 0.613, 20.488], [3.911, 7.303, 20.5], [0.566, 5.648, 20.513], [5.572, 3.948, 20.512], [3.078, 4.803, 20.497], [8.079, 3.128, 20.49], [4.721, 1.464, 20.524], [1.388, 8.141, 20.542], [6.412, 6.46, 20.497]]}}], "notes_on_the_results": {"notes": ["in cell 1 the two interfaces together are rich in the semiconductor's anions, as the search could choose among a face's endings and add atoms; a real contact with fewer to draw on could have another barrier", "in its cell the two crystals have mixed, so the interface isn't abrupt: the barrier there is that of the mixed layer found, and not of the contact's own crystal and face, and the interface energy includes the heat of that reaction, as far as this thin cell and short search let it go", "the search could add or remove atoms at the chemical potentials given, as if from a reservoir, and the interface energy includes what that gained; had the two crystals been their only source, with pure elements left over, the same cells would give 0.41 J/m², or less if those elements reacted in turn"]}, "run_times": ["structure search with the learned potential PET-MAD (135 atoms): 919 s on 16 vCPUs (AMD EPYC).", "r²SCAN relaxation in our DFT code (135 atoms): 208 s on 16 vCPUs (AMD EPYC).", "r²SCAN single point in our DFT code (135 atoms): 823 s on 16 vCPUs (AMD EPYC)."]}